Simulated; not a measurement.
{"formula": "SbAsO4", "space_group": "P2_1/c", "property": "effective masses", "method": {"name": "r²SCAN without spin–orbit coupling or phonons, as the bare bands' conductivity masses, averaged over each edge's carriers at 300 K", "program": "The DFT code and BoltzTraP2 26.3.1", "known_error": "In our tests against HSE06 with spin–orbit coupling, r²SCAN's mean masses were 8% off for the electrons of 12 semiconductors and 13% off for the holes of nine, which were mostly too light."}, "notes": ["A carrier's mass is the harmonic mean over directions.", "The distance to the next band is the least at one k-point, among the states within 0.1 eV of the edge.", "Spin–orbit coupling on its heavy atoms can change the masses markedly.", "Coordinates of k are in the reciprocal axes of the conventional cell.", "The remaining notes are on the crystal's structure and ground state.", "The gap in r²SCAN is typically 20 to 30% too narrow, by our tests."], "structure": {"cell": {"a": 6.752, "b": 7.432, "c": 8.122, "beta": 124.78}, "sites": [["Sb", "4e", 0.1761, 0.0916, 0.2933], ["As", "4e", 0.3126, 0.6738, 0.2096], ["O", "4e", 0.1433, 0.6329, 0.6229], ["O", "4e", 0.1434, 0.5236, 0.2366], ["O", "4e", 0.3317, 0.597, 0.0188], ["O", "4e", 0.4035, 0.2044, 0.1038]], "relaxed_in": "r²SCAN", "starting_structure": "a guess, made by putting other elements into another crystal's structure, and relaxing or resizing it with learned potentials"}, "values": {"electron_mass_mₑ": 0.8, "electron_masses_by_direction_mₑ": {"at 17° from c": 0.62, "along b": 0.78, "at 17° from the normal to the bc plane": 1.2}, "electron_density_of_states_mass_mₑ": 1.4, "effective_density_of_conduction_states_at_300_K_per_cm3": 4.4e+19, "conduction_bottom_at": "zone-boundary point k = (0.5, 0.5, 0)", "distance_to_the_next_conduction_band_eV": 0.0, "hole_mass_mₑ": 2.0, "hole_masses_by_direction_mₑ": {"at 3° from c": 1.3, "at 3° from the normal to the bc plane": 2.5, "along b": 2.8}, "hole_density_of_states_mass_mₑ": 2.8, "effective_density_of_valence_states_at_300_K_per_cm3": 1.2e+20, "valence_top_at": "near k = (0.05, 0, 0.12)", "distance_to_the_next_valence_band_eV": 0.13}, "ground_state": {"method": "r²SCAN", "program": "dft", "energy_above_hull_meV_per_atom": 74, "magnetic_order": "none"}, "notes_on_the_results": {"notes": ["Two bands meet at the conduction bottom, to within 5 meV.", "The remaining notes are on the crystal's structure and ground state.", "Another structure of this formula, a measured one (COD 9011214) in space group P2_1/m, whose strongest bonds, judged by their lengths, form layers, lies 54 meV per atom below the crystal."]}, "run_times": {"this_property": ["r²SCAN single point with band energies, 6 runs (24 atoms, 36 k-points): from 11 s (bands at 52 k-points) to 27 s (bands at 320 k-points) on 16 vCPUs, summing to 2.0 min.", "r²SCAN single point with band energies (24 atoms, 36 k-points, bands at 2 k-points): 9 s on 4 vCPUs (AMD EPYC).", "BoltzTraP2, band interpolation and Boltzmann transport (24 atoms, 6 bands, 809 irreducible k-points): 24 s on 4 vCPUs (AMD EPYC).", "Together these used 34 vCPU-minutes."]}}